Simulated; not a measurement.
{"material": "amorphous Dy₀.₆Zr₀.₄O₁.₇ on GaN", "family": "amorphous insulators on GaN and silicon carbide", "design": {"channel": "GaN", "host": "Dy", "guest": "Zr", "share": 0.4, "nitrogen": 0}, "what": "one cell of amorphous Dy₀.₆Zr₀.₄O₁.₇", "formula": "Dy22Zr15O63", "method": "Quenched from the melt with the learned potential PET-MAD, which also gave the vibrations, and relaxed with its cell in r²SCAN (our DFT code). The gap with vibrations is from one snapshot, so its difference from the gap at rest is noisy. A gap is at Γ. It passes over one filled level for every 20 anions, and up to as many empty ones that are spread over fewer than ten atoms. The optical permittivity is from r²SCAN in VASP.", "check_against_measurements": {"summary": "Barriers for holes were compared with 18 photoemission values from three groups, mostly of simple oxides on GaN. A change of insulator within one group's values was 0.63 eV off, against 1.03 eV for predicting no change, but among the metal oxides alone it was hardly better than predicting no change. Barriers for electrons failed the same check (1.6 eV off, no better than no change), and oxynitrides, the interface's own dipole and the other properties are unchecked.", "properties": {"barrier for holes": {"bar": "missed, with an error in a change of 0.63 eV, where 0.5 was allowed and predicting no change gives 1.03", "least_change_taken_as_resolved": "0.65 eV"}}, "failed": {"barrier for electrons": "an error in a change of 1.63 eV, against a bar of 0.50 and 1.60 for predicting no change"}}, "known_limit": "Against 12 measured cases on GaN and SiC, ten of this method's conduction edges were within about 0.8 eV, as often high as low. MgO's was about 3 eV too low, and that of an oxide of Al and Ti 1.5 eV too high. So a change in the barrier for electrons between insulators was no better than predicting none. Where our DFT code holds a lanthanide's 4f shell in the core, it uses pslibrary's PAW files with an added f projector. That projector was set by agreement with VASP, so a repeat in VASP isn't wholly independent.", "caveats": ["The learned potential treated Dy as Y. DFT has Dy with its 4f shell in the core, so the edges leave out any 4f levels.", "By our own rule, a cell is partly crystallised if its cations' strongest Bragg peak is over half a perfect crystal's. Glassy ones have 0.15 to 0.4 of it, and some lie between.", "The hybrid's gaps of these glasses can miss those of real films by about 2 eV either way. Silica's is 9.9 eV against a measured 8.9 (Afanas'ev and Stesmans, 2000), and MgO's barriers on GaN are 2.3 eV for holes and 0.1 for electrons, against a measured 1.2 and 2.8 (Supardan and colleagues, 2019)."], "quench_ps": 13.8, "partly_crystallised": false, "density_g_cm3": 6.974, "optical_permittivity_zz": 4.006, "gap_ev": {"r2scan": 4.356, "hse06": 5.399, "dielectric_dependent_pbe0": 6.149, "dielectric_dependent_pbe0_with_vibrations": 5.866}, "cations": {"Dy": {"anions_around": 6.591, "median_bond_angstrom": 2.285}, "Zr": {"anions_around": 6.267, "median_bond_angstrom": 2.112}}, "largest_force_left_ev_angstrom": 0.051, "structure_from_learned_potential": {"lattice_angstrom": [[11.258, 0.0, 0.0], [0.0, 11.258, 0.0], [0.0, 0.0, 11.258]], "sites_fractional": [["O", 0.9094, 0.6452, 0.0473], ["Dy", 0.7547, 0.5246, 0.2019], ["Dy", 0.7853, 0.4219, 0.7769], ["Dy", 0.4, 0.316, 0.7135], ["O", 0.7481, 0.119, 0.0338], ["O", 0.3754, 0.4531, 0.0768], ["O", 0.385, 0.2711, 0.9041], ["Dy", 0.8557, 0.4562, 0.4753], ["Dy", 0.0244, 0.8267, 0.001], ["Zr", 0.532, 0.4515, 0.9764], ["O", 0.1798, 0.9352, 0.0595], ["O", 0.5223, 0.8241, 0.3399], ["Dy", 0.0596, 0.8025, 0.5268], ["Zr", 0.2311, 0.3065, 0.9905], ["O", 0.4123, 0.3883, 0.3616], ["O", 0.1919, 0.7195, 0.3895], ["O", 0.832, 0.8686, 0.0622], ["O", 0.4125, 0.6183, 0.4242], ["Dy", 0.3672, 0.8088, 0.4579], ["O", 0.1614, 0.5898, 0.1294], ["Zr", 0.6765, 0.9557, 0.0528], ["Dy", 0.5173, 0.6234, 0.7084], ["O", 0.5815, 0.3073, 0.0704], ["O", 0.1568, 0.1495, 0.3886], ["O", 0.6267, 0.7844, 0.6684], ["Zr", 0.2955, 0.0775, 0.4907], ["O", 0.414, 0.0939, 0.1436], ["Zr", 0.5515, 0.7316, 0.1914], ["O", 0.4557, 0.9924, 0.5176], ["Dy", 0.0848, 0.5344, 0.7581], ["O", 0.3919, 0.7687, 0.6557], ["O", 0.5599, 0.167, 0.6966], ["Zr", 0.8976, 0.9404, 0.7458], ["O", 0.1615, 0.4797, 0.359], ["O", 0.7748, 0.1106, 0.4772], ["O", 0.8786, 0.8336, 0.5928], ["O", 0.3829, 0.687, 0.1329], ["Dy", 0.1337, 0.9824, 0.2434], ["O", 0.787, 0.2288, 0.8171], ["O", 0.1767, 0.4687, 0.9328], ["O", 0.0843, 0.8826, 0.7286], ["Zr", 0.7801, 0.6952, 0.644], ["Zr", 0.2461, 0.8019, 0.7604], ["O", 0.17, 0.6674, 0.6351], ["O", 0.6255, 0.7657, 0.0116], ["O", 0.0278, 0.8004, 0.2027], ["Dy", 0.2633, 0.5259, 0.525], ["O", 0.5488, 0.1694, 0.3291], ["O", 0.5865, 0.3804, 0.8238], ["Dy", 0.9749, 0.1127, 0.4695], ["O", 0.7301, 0.7083, 0.2361], ["O", 0.6984, 0.9932, 0.2392], ["Zr", 0.4968, 0.0019, 0.283], ["O", 0.9515, 0.4905, 0.2243], ["O", 0.773, 0.3383, 0.6021], ["O", 0.5541, 0.0034, 0.9124], ["O", 0.1303, 0.1871, 0.9087], ["O", 0.4597, 0.4678, 0.596], ["O", 0.941, 0.4701, 0.8802], ["Dy", 0.3304, 0.5369, 0.2505], ["O", 0.2219, 0.4217, 0.6779], ["O", 0.9393, 0.662, 0.4128], ["O", 0.9718, 0.995, 0.901], ["O", 0.2442, 0.2792, 0.165], ["O", 0.1405, 0.6903, 0.8869], ["Dy", 0.1511, 0.0768, 0.7558], ["Zr", 0.2931, 0.6231, 0.9852], ["Dy", 0.0757, 0.3046, 0.2663], ["Zr", 0.766, 0.6873, 0.9482], ["O", 0.3483, 0.7771, 0.9104], ["Dy", 0.4397, 0.2729, 0.1995], ["Zr", 0.7336, 0.1679, 0.6482], ["O", 0.9072, 0.5474, 0.6489], ["Dy", 0.944, 0.1552, 0.0062], ["O", 0.3131, 0.9719, 0.7971], ["Dy", 0.7384, 0.1903, 0.3111], ["O", 0.7307, 0.0006, 0.7254], ["O", 0.6847, 0.5789, 0.5301], ["Dy", 0.8499, 0.856, 0.2711], ["O", 0.9673, 0.0924, 0.6596], ["O", 0.8611, 0.7728, 0.8198], ["Dy", 0.5273, 0.9536, 0.7057], ["O", 0.0288, 0.3266, 0.0721], ["O", 0.5127, 0.9032, 0.1294], ["O", 0.9934, 0.9384, 0.3906], ["O", 0.5516, 0.5523, 0.2463], ["O", 0.9883, 0.1142, 0.1939], ["O", 0.6924, 0.5262, 0.0192], ["Zr", 0.5484, 0.4892, 0.4268], ["O", 0.3188, 0.9685, 0.3291], ["O", 0.4206, 0.5569, 0.8679], ["O", 0.2132, 0.9369, 0.548], ["Dy", 0.3673, 0.9571, 0.9985], ["Zr", 0.0636, 0.6381, 0.2893], ["Dy", 0.6121, 0.1923, 0.9069], ["O", 0.7029, 0.3997, 0.3497], ["O", 0.7008, 0.6025, 0.7928], ["O", 0.9243, 0.2866, 0.3899], ["O", 0.2805, 0.1763, 0.6374], ["Zr", 0.019, 0.5003, 0.0384]]}, "structure_after_r2scan": {"lattice_angstrom": [[10.899, -0.116, -0.228], [-0.116, 11.604, -0.407], [-0.228, -0.407, 11.225]], "sites_fractional": [["O", 0.931, 0.6563, 0.0712], ["Dy", 0.7464, 0.5047, 0.2137], ["Dy", 0.7649, 0.4185, 0.7889], ["Dy", 0.3775, 0.3624, 0.7237], ["O", 0.7406, 0.1463, 0.0707], ["O", 0.3545, 0.4555, 0.0515], ["O", 0.3389, 0.2489, 0.8735], ["Dy", 0.8486, 0.4298, 0.4854], ["Dy", 0.0218, 0.8262, 0.9976], ["Zr", 0.5346, 0.4698, 0.9942], ["O", 0.1904, 0.933, 0.0463], ["O", 0.5335, 0.8258, 0.323], ["Dy", 0.0531, 0.8264, 0.5109], ["Zr", 0.217, 0.3113, 0.9888], ["O", 0.4221, 0.3876, 0.356], ["O", 0.1959, 0.7337, 0.4023], ["O", 0.7941, 0.8244, 0.0592], ["O", 0.4256, 0.6176, 0.4056], ["Dy", 0.3864, 0.8103, 0.444], ["O", 0.1572, 0.5813, 0.1242], ["Zr", 0.7065, 0.9742, 0.0436], ["Dy", 0.5012, 0.6563, 0.7616], ["O", 0.5602, 0.3171, 0.0687], ["O", 0.1749, 0.1548, 0.3784], ["O", 0.6196, 0.781, 0.674], ["Zr", 0.3073, 0.0857, 0.49], ["O", 0.4234, 0.0777, 0.1359], ["Zr", 0.5533, 0.7176, 0.171], ["O", 0.4453, 0.9782, 0.5375], ["Dy", 0.0668, 0.553, 0.7533], ["O", 0.3626, 0.7439, 0.6361], ["O", 0.5836, 0.1541, 0.7072], ["Zr", 0.9027, 0.9333, 0.7615], ["O", 0.168, 0.5047, 0.358], ["O", 0.794, 0.1107, 0.4851], ["O", 0.8839, 0.8215, 0.6089], ["O", 0.368, 0.6843, 0.1336], ["Dy", 0.1385, 0.994, 0.2321], ["O", 0.7965, 0.2366, 0.8442], ["O", 0.1502, 0.4626, 0.9193], ["O", 0.0929, 0.9117, 0.78], ["Zr", 0.7747, 0.6869, 0.6464], ["Zr", 0.2372, 0.8017, 0.7635], ["O", 0.1304, 0.6934, 0.6402], ["O", 0.5893, 0.6573, 0.9879], ["O", 0.0417, 0.8203, 0.1957], ["Dy", 0.2612, 0.5774, 0.5312], ["O", 0.5563, 0.1491, 0.3359], ["O", 0.5727, 0.377, 0.8374], ["Dy", 0.0011, 0.1156, 0.4889], ["O", 0.7252, 0.687, 0.2319], ["O", 0.7167, 0.9905, 0.2349], ["Zr", 0.5109, 0.9893, 0.2643], ["O", 0.9509, 0.4927, 0.232], ["O", 0.7726, 0.3272, 0.6146], ["O", 0.573, 0.0076, 0.9152], ["O", 0.1102, 0.1777, 0.9112], ["O", 0.4659, 0.4989, 0.6089], ["O", 0.9172, 0.5184, 0.879], ["Dy", 0.3322, 0.517, 0.2391], ["O", 0.2105, 0.4572, 0.6606], ["O", 0.941, 0.7095, 0.3828], ["O", 0.8911, 0.9839, 0.9433], ["O", 0.2584, 0.2923, 0.1653], ["O", 0.1414, 0.6973, 0.8881], ["Dy", 0.1933, 0.0929, 0.7595], ["Zr", 0.2843, 0.613, 0.9799], ["Dy", 0.0829, 0.2981, 0.2668], ["Zr", 0.7795, 0.6617, 0.9558], ["O", 0.3695, 0.7569, 0.8894], ["Dy", 0.4549, 0.2573, 0.2101], ["Zr", 0.7609, 0.1554, 0.6598], ["O", 0.8984, 0.5444, 0.6429], ["Dy", 0.9327, 0.1692, 0.999], ["O", 0.3371, 0.9636, 0.7945], ["Dy", 0.7564, 0.1764, 0.3131], ["O", 0.7399, 0.9929, 0.7205], ["O", 0.7067, 0.58, 0.4993], ["Dy", 0.8525, 0.8381, 0.2649], ["O", 0.9616, 0.0898, 0.6808], ["O", 0.8692, 0.7615, 0.8317], ["Dy", 0.5391, 0.9625, 0.7108], ["O", 0.0298, 0.3319, 0.0733], ["O", 0.5414, 0.8829, 0.1017], ["O", 0.9876, 0.9569, 0.3829], ["O", 0.5438, 0.5356, 0.1915], ["O", 0.0034, 0.1282, 0.1818], ["O", 0.7401, 0.487, 0.0176], ["Zr", 0.543, 0.4938, 0.449], ["O", 0.3288, 0.9655, 0.3288], ["O", 0.3972, 0.5279, 0.8582], ["O", 0.1768, 0.9928, 0.5596], ["Dy", 0.3819, 0.9427, 0.9907], ["Zr", 0.0681, 0.643, 0.2801], ["Dy", 0.6081, 0.2023, 0.9116], ["O", 0.694, 0.3806, 0.3505], ["O", 0.6945, 0.597, 0.7835], ["O", 0.9377, 0.2768, 0.3973], ["O", 0.2925, 0.2007, 0.6282], ["Zr", 0.002, 0.4975, 0.0386]]}, "run_times": ["r²SCAN and HSE06 on the channel's crystal in our DFT code (4 atoms): 11 s on 16 vCPUs (Intel Xeon).", "melt, quench and vibrations of the glass with PET-MAD, 6 runs (100 atoms): 1,843 to 2,062 s each on 4 vCPUs (AMD EPYC).", "r²SCAN relaxation of the glass in our DFT code, 6 runs (100 atoms): 295 to 882 s each on 16 vCPUs (Intel Xeon).", "levels of the glass in our DFT code, once with HSE06 and twice with dielectric-dependent PBE0, 6 runs (100 atoms): 363 to 774 s each on 16 vCPUs (Intel Xeon).", "melt and quench of the insulator on the channel with PET-MAD, 10 runs (285 atoms): 1,331 to 2,233 s each on 16 vCPUs (AMD EPYC).", "r²SCAN relaxation of the stack in our DFT code, 10 runs (375 atoms): 444 to 1,521 s each on 16 vCPUs (Intel Xeon)."]}